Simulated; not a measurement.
{"fragment": "CH3", "formula": "CH3", "covered_by": "Cl*, 7 in the cell, or 7.2 a nm²", "face": "CsCl-type RuSi(110)", "about": "Part of a network of reactions for the thermal atomic layer deposition of RuSi on itself. The slab was cut from the crystal at rev-vdW-DF2's lattice (a = 2.931 Å), and is 6.3 Å thick, with its lowest 50% of atoms held and Ru and Si outermost. In rev-vdW-DF2 it had the lowest surface energy of 8 endings of 5 low-index faces that aren't polar, each in its smallest cell, at chemical potentials midway between those of the film's equilibria with its two neighbouring solids. In rev-vdW-DF2's tests of this slab with Cl, CO and an adatom, a finer k-mesh than the energies' moved an energy of adsorption by up to 0.03 eV (1.5%), a wider cell (where the site was the same) by 0.02 eV (1.1%), and more held layers by 0.04 eV (2.2%), where the percentages are of those energies' mean size. The film is taken to be this form of the crystal, though it may grow in another, or be amorphous.", "method": "Plane-wave PAW DFT in our DFT code. rev-vdW-DF2 made the structures and vibrations, from starts that learned potentials proposed, and r²SCAN+rVV10, optB88-vdW and RPBE are single points on those structures. optB88-vdW is close kin to rev-vdW-DF2, so their agreement shows little. RPBE has no dispersion, so it binds large fragments too weakly, to the slab and to each other. A star marks what is adsorbed. Energies are electronic, with no zero-point energy unless they say so. PET-MAD ran with D3 dispersion. The slab is Ru32Si32, with its lowest 32 atoms held, in a cell of 0.97 nm² by 22.5 Å, with a dipole correction. Its k-mesh is 2×2 shifted for structures and 3×3 for energies, which are extrapolated from a Gaussian smearing of 0.2 eV. Each energy had a search for lower electronic states. rev-vdW-DF2's also tested for a magnet, and the other methods have spin only where it found one. In a bond or a structure the slab's atoms are marked (s) and the layer's (l), and z is from the slab's highest atom under the layer alone. Atoms count as bonded within 1.22 times the sum of their covalent radii plus 0.1 Å, and hollows of different stacking aren't told apart. Wavenumbers are with the slab held still, so by the reduced mass the stretch of a bond to one of its atoms is too low, by up to about half where that atom is much the lighter. The layer is held still too, so the stretch of a heavy atom's bond to one of its light atoms can be several times too low. The layer's copies are spectators, and whatever the equation names is added to them. Every structure has that same count, which stay whole on the slab but are arranged anew, and its energy is taken against the layer alone, as its own search arranged it, which needn't be the lowest way. What is added can squeeze the spectators into the rest of a small cell, which can cost more than on a wide face at this coverage. Only a metal atom that is added, bare or in a complex, may bond to spectators, and not if one of its ligands is their like. Any other bond to one counts as another species, and so as another step. Whether such a layer would form, or last at a process's temperature, isn't tested here.", "the_layer_alone_in_rev-vdW-DF2": {"copies_by_their_bonds": {"Cl to 1 Ru and 1 Si": 4, "Cl to 1 Ru": 1, "Cl to 2 Ru and 1 Si": 1, "Cl to 1 Si": 1}}, "known_errors": ["Against 9 binding energies of H, O and small molecules on Ru, Rh and Ir, derived from measurements, the mean absolute error was 0.33 eV (29% of the mean size) in rev-vdW-DF2, 0.49 (43%) in r²SCAN+rVV10, 0.33 (29%) in optB88-vdW and 0.29 (25%) in RPBE. In rev-vdW-DF2, all of them were too strong. RPBE's error is mostly that of NH₃ and two alkanes, which it binds too weakly or not at all. In rev-vdW-DF2, 7 differences between them of over 0.2 eV (0.61 on average) were 25% off, and 100% had the right sign. So rev-vdW-DF2 missed our pass mark (0.2 eV and 25%, with differences under 50% off and 85% right in sign). Trends between faces are barely tested. No measured case had a halogen, a precursor or a large ligand, or was on Mo or a compound.", "That check is of clean faces. Among spectators only two values were checked, water's binding among O on Ru and CO's barrier to burning among O on Rh (with 0.44 of a layer, against the measured 0.5), and the mean absolute error was 0.18 eV (20% of the mean size) in rev-vdW-DF2, 0.33 (37%) in r²SCAN+rVV10, 0.18 (21%) in optB88-vdW and 0.27 (30%) in RPBE. These are too few for a pass.", "A lower arrangement may exist. A fragment that is no step's reactant has seldom had such a start.", "Of 161 random states and tops on covered faces, a search twice as long from another seed found one lower by over 0.1 eV for 29 (18%), by 1.12 eV at most, and only a higher one for 25. It found one for 1 of the 2 that had none.", "In 14 random cases with no spin in the narrower cells, VASP's r²SCAN+rVV10 gave the saddles' heights over their two ends within 0.008 eV of this program's on average (1.0% of their mean size), and 0.04 eV at worst."], "search": "The learned potential PET-MAD relaxed 128 starts, and then 64 changes to the lowest. Some were set aside, as it bonded to a spectator (19 starts); a spectator rose out of contact with the slab (8 starts). Another learned potential relaxed the lowest again. DFT relaxed 5 of the proposed structures.", "reaction": "CH3(g) → CH3*", "its_energy_eV": {"covered": {"rev-vdW-DF2": -1.78, "r²SCAN+rVV10": -1.66, "optB88-vdW": -1.82, "RPBE": -1.08, "range": "0.74 eV, 47% of their mean size (0.16 eV without RPBE)", "signs": "agree"}, "clean": {"rev-vdW-DF2": -1.84, "r²SCAN+rVV10": -1.68, "optB88-vdW": -1.8, "RPBE": -1.34}}, "rise_from_the_clean_face_eV": {"rev-vdW-DF2": 0.05, "r²SCAN+rVV10": 0.02, "optB88-vdW": -0.03, "RPBE": 0.26, "range": "0.29 eV, of values near zero (0.08 eV without RPBE)", "signs": "too near zero to tell"}, "in_rev-vdW-DF2": {"bonded": "C to 1 Si", "bonded_on_the_clean_face": "C to 1 Ru", "bonds_to_the_slab_Å": {"C1–Si(s)": [1.9]}, "own_bonds_Å": {"C1–H2": 1.1, "C1–H3": 1.1, "C1–H4": 1.1}, "bader_charge_e": -0.58, "bader_charges_e": {"C1": -0.7, "H2": 0.04, "H3": 0.04, "H4": 0.04}, "work_function_eV": {"the_layer_alone": 5.92, "with_it": 5.88}, "to_the_nearest_spectators_Å": ["H3–Cl(l) 2.86", "H4–Cl(l) 3.08", "H3–Cl(l) 3.10"], "structure_Å": "C1 0.00 0.00 2.03; H2 -0.60 -0.80 2.49; H3 1.04 -0.10 2.36; H4 -0.39 0.97 2.35; Si(s) -0.10 -0.15 0.13; Cl(l) 2.16 -2.58 1.47; Cl(l) -0.88 3.83 1.32; Cl(l) 3.91 0.44 1.32"}, "notes_on_the_results": {"doubts": ["CH3*, with the layer, moves an atom of the slab by about 0.81 Å, so it doesn't simply lie on the face as that was cut."]}, "run_times": ["a search for a fragment's layers with the learned potential PET-MAD (80 atoms): 1,948 s on 16 vCPUs (AMD EPYC).", "anneals by molecular dynamics, and relaxations with a learned potential, and not DFT (71 atoms): 162 s on one shared H100.", "relaxations with a learned potential, and not DFT, 2 runs (71 to 75 atoms): 2 s each on one shared H100.", "rev-vdW-DF2 relaxation of a slab in our DFT code, 10 runs (71 to 75 atoms): 41 to 378 s each on 16 vCPUs (AMD EPYC, Intel Xeon).", "rev-vdW-DF2 single point on a slab in our DFT code, with a search for lower electronic states, 4 runs (71 to 75 atoms): 15 to 244 s each on 16 vCPUs (AMD EPYC, Intel Xeon).", "a search for a fragment's poses with the learned potential PET-MAD (68 atoms): 98 s on 16 vCPUs (AMD EPYC).", "a search for a fragment's poses among spectators with the learned potential PET-MAD (75 atoms): 328 s on 16 vCPUs (Intel Xeon).", "r²SCAN+rVV10 single point on a slab in our DFT code, with a search for lower electronic states, 2 runs (71 to 75 atoms): 102 to 106 s each on 16 vCPUs (AMD EPYC).", "optB88-vdW single point on a slab in our DFT code, with a search for lower electronic states, 2 runs (71 to 75 atoms): 31 to 42 s each on 16 vCPUs (AMD EPYC).", "RPBE single point on a slab in our DFT code, with a search for lower electronic states, 2 runs (71 to 75 atoms): 32 to 36 s each on 16 vCPUs (AMD EPYC, Intel Xeon).", "rev-vdW-DF2 force constants of an adsorbate by finite differences in our DFT code (75 atoms): 225 s on 16 vCPUs (AMD EPYC)."]}